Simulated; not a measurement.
{"formula": "CaCu2In3", "space_group": "P6/mmm", "property": "optical response and colour of a metal", "method": {"name": "r²SCAN", "program": "dft", "known_error": "In our tests on 21 metals, its reflectance near 633 nm missed the measured one by 4 percentage points in the median, but by 19 to 28 in copper, TiN and AuAl₂, and in an earlier test by 38 in VN."}, "notes": ["The spectrum is that of independent particles, without local fields or spin–orbit coupling. The free electrons' damping isn't calculated, but taken as 0.1 eV. The transitions between bands are smeared by 0.1 eV, and their lifetimes, which would smooth peaks and dips, are left out.", "A reflectance is a flat surface's at normal incidence, and the colour is that of its mirror reflection in daylight. They and ε are means over polarisations. The film is free-standing and has that mean ε, and the sunlight is AM1.5G. The sphere is far smaller than the wavelength, and a value for a range is a mean over photon energy.", "r²SCAN puts the filled d bands of Cu too high, so any transitions from them begin too low, in a true metal by some tenths of an eV.", "The lowest plasmon is taken as the first energy at which ε₁ rises through zero with an ε₂ under 2, or under 5 if that zero is sharp. The strongest peak of energy loss can lie far higher. Over 8 eV ε₁ often grazes zero, so the plasmon can be many eV wide, and another zero could have counted. Its energy hasn't been tested against measurement."], "values": {"unscreened_plasma_energy_of_free_electrons_eV": 5.9, "least_unscreened_plasma_energy_over_polarisations_eV": 5.84, "polarisation_of_plasmon_and_onset": "none, as they are those of the mean ε", "lowest_plasmon_eV": 11.71, "interband_onset_eV": null, "reflectance_percent": {"450 nm": 61, "550 nm": 62, "633 nm": 62, "650 nm": 62}, "permittivity_at_633_nm": {"ε1": -7.9, "ε2": 18}, "interband_ε2": {"0.5 eV": 18, "0.75 eV": 19, "1 eV": 41, "1.25 eV": 51, "1.5 eV": 28, "2 eV": 18, "3 eV": 11, "5 eV": 4.6}, "plasmonic_quality_−ε1/ε2_at_633_nm": 0.44, "colour_CIELAB": {"L*": 83, "a*": 1, "b*": 0, "C*": 1}, "sunlight_absorbed_by_an_opaque_piece_percent": 32, "daylight_through_a_10_nm_film_percent": 24, "width_of_hyperbolic_range_eV": 0.0, "absorption_of_a_small_sphere_in_water_um2_per_um3": {"400 to 700 nm": 17, "700 to 1350 nm": 3.6}, "mean_interband_ε2_from_800_to_2500_nm": 33}, "structure": {"cell": {"a": 5.875, "c": 4.244}, "sites": [["Ca", "1a", 0, 0, 0], ["Cu", "2c", "1/3", "2/3", 0], ["In", "3g", 0.5, 0, 0.5]], "relaxed_in": "r²SCAN", "starting_structure": "a calculated one from the Alexandria database"}, "ground_state": {"method": "r²SCAN", "program": "dft", "energy_above_hull_meV_per_atom": 117, "magnetic_order": "none"}, "notes_on_the_results": {"notes": ["The free electrons' plasma energy is 5.90 eV (5.9 across c and 5.8 along c). The mean ε₁ first rises through zero at 0.96 eV, but with an ε₂ of 41 that is too damped to count as a plasmon. The lowest zero that is sharp, or has little loss, is the plasmon at 11.71 eV.", "Up to 8 eV, the mean ε₂ of the transitions between bands has a local peak of 52 at 1.2 eV. It is already over 1 at 0.3 eV, the lowest energy that is looked at, so no onset is given. A clear window, in which it stays under 1 just above the plasmon, is looked for only where the plasmon lies under 5 eV.", "At 633 nm, depending on the polarisation, it reflects 64% across c and 57% along c, a contrast of 8 points by the unrounded values.", "The absorption of a small sphere of it in water has no strong, clear peak between 0.5 and 5 eV, but rises to 104 μm² per μm³ by 5 eV. The sphere's plasmon needs ε₁ near −3.5 and a small ε₂.", "From 0.94 eV to 1.14 eV, ε₁ is negative for one polarisation and positive for another. But to count as hyperbolic it has to be larger in size than ε₂ in both, and no such range is 0.05 eV wide. Within that stretch it comes nearest at 1.10 eV, where ε is −5.0 + 55i across c and 3.6 + 44i along c."]}, "run_times": {"this_property": ["r²SCAN single point with independent-particle optics (6 atoms, 640 k-points, 88 bands, k·p interpolation between the k-points): 39 s on 4 vCPUs (Intel Xeon)."]}}